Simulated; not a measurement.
{"formula": "YZrIr2Ga4", "space_group": "Amm2", "property": "orbital make-up of the electronic states", "method": {"name": "r²SCAN, with Löwdin's projections of the states", "program": "our DFT code", "known_error": "In our tests on 61 crystals, our DFT code and VASP agreed within 0.05 eV on a centre and 1 point on a share nine times in ten, but another choice of orbitals often changes a share by 10 to 60% of itself, and typically moves a centre by 0.1 eV, or by 0.3 for an early metal's d and 0.7 for a metal's p."}, "notes": ["Our DFT code projects the states on free atoms' orbitals, made orthogonal by Löwdin's method, and our own script averages over energy, so counts and shares are approximate.", "A shell's centre is the mean energy of the middle 80% of its filled states, over all its element's atoms, and its marks are the means around their 10% and 90% points. Its count includes its share of the bonds, so a formally empty shell has one too.", "Energies are from the Fermi level, and states are counted down to −12 eV, or −17 for Y 4d, Zr 4d, Ga 4s and Ga 4p. A shell may have gaps between its marks, so its centre is a mean and needn't be a level. Weight in a distant band can pull a mark far out, and the centre too.", "Densities of states are of both spins, and are converged to about 5%, except beside narrow peaks and in dips. Those at the Fermi level are averaged over about 0.1 eV, so beside a steep edge they take in its tail.", "The rest of the states lies in shells that aren't named, such as most elements' outer s, or in no orbital, as between the atoms. Most metals' empty p shells aren't projected on, so their neighbours' counts and shares take in part of that weight.", "The d shell of Y is wide enough to take in part of the neighbours' states, so its weight in the filled states and at the Fermi level can be too high.", "These states are calculated without spin–orbit coupling, which would split Ir 5d."], "values": {"filled_shells": {"Y 4d": {"electrons_per_atom": 2.1, "centre_eV": -2.82, "lower_mark_eV": -7.1, "upper_mark_eV": -0.3}, "Zr 4d": {"electrons_per_atom": 2.9, "centre_eV": -2.22, "lower_mark_eV": -6.1, "upper_mark_eV": -0.3}, "Ir 5d": {"electrons_per_atom": 8.0, "centre_eV": -2.74, "lower_mark_eV": -4.7, "upper_mark_eV": -1.0}, "Ga 4s": {"electrons_per_atom": 1.1, "centre_eV": -7.0, "lower_mark_eV": -9.4, "upper_mark_eV": -2.5}, "Ga 4p": {"electrons_per_atom": 2.2, "centre_eV": -3.3, "lower_mark_eV": -7.5, "upper_mark_eV": -0.5}}, "states_at_the_fermi_level_per_eV_per_atom": 0.55, "mean_states_per_eV_per_atom_in_ranges_from_the_fermi_level": {"−1.5 to 0 eV": 0.64, "−0.3 to 0 eV": 0.64, "0 to 0.3 eV": 0.45, "0 to 1.5 eV": 0.29}, "shares_at_the_fermi_level_percent": {"Ga 4p": 29, "Ir 5d": 24, "Zr 4d": 23, "Y 4d": 15, "Ga 4s": 3, "the rest": 6}, "states_at_the_fermi_level_per_eV_per_atom_of_its_element": {"Y 4d": 0.67, "Zr 4d": 1.03, "Ir 5d": 0.53, "Ga 4s": 0.031, "Ga 4p": 0.32}}, "structure": {"cell": {"a": 6.552, "b": 4.273, "c": 9.914}, "sites": [["Y", "2a", 0, 0, 0], ["Zr", "2b", 0.5, 0, 0.1692], ["Ir", "2a", 0, 0, 0.2877], ["Ir", "2b", 0.5, 0, 0.8829], ["Ga", "4c", 0.2032, 0, 0.7155], ["Ga", "4c", 0.3059, 0, 0.4511]], "relaxed_in": "r²SCAN", "starting_structure": "a calculated one from the Open Quantum Materials Database"}, "ground_state": {"method": "r²SCAN", "program": "our DFT code", "energy_above_hull_meV_per_atom": 51, "magnetic_order": "none"}, "notes_on_the_results": {"notes": ["Within 1.5 eV of the Fermi level the density of states, per eV and atom and averaged over about 0.1 eV, is highest (0.73) at −1.40 eV. Within 1.5 eV of the Fermi level it is lowest (0.14) at +0.95 eV."]}, "run_times": {"this_property": ["Our DFT code, r²SCAN single point with density of states (8 atoms, 486 k-points, 2,890-point k-mesh for the density of states): 51 s on 16 vCPUs (AMD EPYC)."]}}